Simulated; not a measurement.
{"formula": "AgCdCl4", "space_group": "P2_1/c", "property": "relaxed structure and formation energy", "method": {"name": "r²SCAN+rVV10", "program": "dft", "known_error": "On layered crystals in our tests, it missed measured formation enthalpies by 0.08 eV per atom and volumes by 1.9% on average. Its competing phases and elements may have used any of our builds. Put on one zero, their energies agreed within 0.13 meV per atom in nine of ten, but about one magnetic run in fifty ended in another state."}, "notes": ["A learned potential took the relaxation's first steps, and DFT finished it. No distortion of lower symmetry was looked for, except any that an order of spins or orbitals brings, so the crystal may be unstable against one.", "The hull is built from a list of measured and predicted phases of these elements, in the same method. Most of those were relaxed by a learned potential and then loosely by DFT, which in a few left the potential's cell as it was.", "In our tests the cohesive energies of 22 transition metals missed by 0.4 eV per atom on average, and a compound carries its elements' errors in proportion.", "A label such as Cl1 counts that element's sites, in the structure's order.", "The formation energy is relative to fcc Ag, hcp Cd and Cl₂ molecules.", "Our list of phases has no other structure of this formula, so none was compared.", "Its gap is called direct or indirect in the zone of the magnetic cell, which is twice as large as the crystal's primitive cell and folds its bands.", "Without a U, the gap in r²SCAN+rVV10 of a compound with moments on an open d shell can be several times too narrow.", "r²SCAN+rVV10 can choose the wrong magnetic order, or give one to a crystal that really has none."], "values": {"formation_energy_eV_per_atom": -0.985, "energy_above_hull_meV_per_atom": 17, "cohesive_energy_eV_per_atom": 2.61, "band_gap_eV": 0.57, "gap_is_direct": false, "least_direct_gap_eV": 0.6, "density_g_per_cm3": 4.18, "volume_Å3_per_atom": 23.98, "magnetic_order": "antiferromagnetic", "kind_of_order_is_decided_in_this_method": true, "net_moment_μB_per_formula_unit": 0.0, "dimensions_of_bonding": 2, "is_polar": false, "nearest_neighbours_Å": {"Ag–Cl": 2.47, "Cd–Cl": 2.59}, "neighbours": {"Ag": "6 Cl (2 at 2.47, 2 at 2.50 and 2 at 2.92 Å) [AgCl₆ octahedron, uneven bonds]", "Cd": "6 Cl (2 at 2.59, 2 at 2.66 and 2 at 2.68 Å) [CdCl₆ octahedron, angles 82 to 98°]", "Cl1": "1 Ag at 2.50 Å and 2 Cd at 2.66 and 2.68 Å", "Cl2": "2 Ag at 2.47 and 2.92 Å and 1 Cd at 2.59 Å"}, "shortest_distances_of_other_pairs_Å": {"Ag–Cd": 3.77, "Ag–Ag": 3.88, "Cd–Cd": 3.88}, "lowest_mixture_of_other_formulas": [{"formula": "CdCl2", "space_group": "R-3m", "share_of_atoms": 0.5, "formation_energy_eV_per_atom": -1.429, "structure_is_from": "the Materials Project"}, {"formula": "Ag3Cl5", "space_group": "C2/m", "share_of_atoms": 0.444, "formation_energy_eV_per_atom": -0.621, "structure_is_by_analogy": true}, {"formula": "Cl2", "space_group": "Cmce", "share_of_atoms": 0.056, "formation_energy_eV_per_atom": -0.207, "structure_is_from": "the Materials Project"}], "energy_above_that_mixture_meV_per_atom": 17}, "structure": {"cell": {"a": 6.466, "b": 3.884, "c": 12.987, "beta": 118.08}, "sites": [["Ag", "2a", 0, 0, 0], ["Cd", "2d", 0.5, 0, 0.5], ["Cl", "4e", 0.2028, 0.0036, 0.8773], ["Cl", "4e", 0.2954, 0.5803, 0.1285]], "relaxed_in": "r²SCAN+rVV10", "before_relaxation": {"source": "a calculated one from the Alexandria database", "space_group": "P2_1/c", "cell": {"a": 6.581, "b": 4.006, "c": 13.865, "beta": 116.22}, "sites": [["Ag", "2a", 0, 0, 0], ["Cd", "2d", 0.5, 0, 0.5], ["Cl", "4e", 0.2125, 0.0078, 0.8871], ["Cl", "4e", 0.2875, 0.5881, 0.1183]]}}, "notes_on_the_results": {"notes": ["Through its 6 Cl, Ag shares edges with 2 Ag and 4 Cd. Through its 6 Cl, Cd shares edges with 4 Ag and 2 Cd.", "The strongest bonds, judged by their lengths, form layers, and the shortest contact between those is Cl–Cl at 3.57 Å."]}, "run_times": {"relaxation_and_ground_state": ["The learned potential PET-MAD, first guess at the structure, which DFT may not use (12 atoms): 15 s on 4 vCPUs (AMD EPYC).", "r²SCAN+rVV10 single point, 5 runs (12 atoms): from 9 s (48 k-points, light settings) to 17 s (48 k-points, spin-polarised, light settings) on 4 vCPUs, summing to 65 s.", "r²SCAN+rVV10 single point, 17 runs (spin-polarised): from 7 s (12 atoms, 60 k-points, light settings) to 20 s (24 atoms, 32 k-points, light settings) on 16 vCPUs (AMD EPYC), summing to 3.3 min.", "r²SCAN+rVV10 relaxation, 4 runs (spin-polarised): from 15 s (12 atoms, 144 k-points, 2 steps) to 27 s (24 atoms, 84 k-points, 4 steps) on 16 vCPUs (AMD EPYC), summing to 80 s.", "r²SCAN+rVV10 single point with band energies, 2 runs (24 atoms, 84 k-points, spin-polarised): 35 s (bands at 25 k-points) and 75 s (bands at 107 k-points) on 16 vCPUs (AMD EPYC).", "Together these used 1.8 vCPU-hours."]}}